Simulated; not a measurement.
{"material": "amorphous H₃₇B₃₆Si₂₇ at 2.069 g/cm³", "family": "covalent amorphous films", "design": {"base": "B", "second": "H", "second_percent": 37, "third": "Si", "third_percent": 27, "fourth": null, "fourth_percent": 0, "packing": 100}, "nominal_atomic_percent": {"B": 36.0, "H": 37.0, "Si": 27.0}, "method": "One cell of this glass, which learned potentials quenched from the melt and DFT then relaxed. One cell's values scatter about the glass's. Springs hindered gas molecules from forming while it was hot, and where there is Si they also hinder any O from bonding to C or H. The density is an input. So fast a quench leaves far more dangling bonds than a real film has, and the composition may really crystallise or unmix. VASP then calculated the cells in r²SCAN+rVV10 at one k-point, without spin. A cell counts as relaxed if no force is over 0.15 eV/Å. A learned potential proposes how the ions follow a strain or a field, and directions in which it slides are pinned. That can leave one cell's modulus a fifth too high. The moduli are Voigt's averages, an upper bound. Neighbours are counted within 0.4 Å of the sum of their covalent radii but not across four-membered rings, and their means are over the atoms other than hydrogen. The mean bond length averages each kind of bond's median, and leaves out bonds to hydrogen. The formation energy is from the elements' crystals and molecules, whose runs had their own cutoff and k-meshes, with no correction. The electrons' responses are plain r²SCAN's. The spectrum is of independent electrons on a finer mesh, with the empty bands raised by HSE06's shift. The index is at 633 nm, from ε∞ in a finite field, with that spectrum's dispersion. A defect's absorption can pull a cell's index below √ε∞.", "check_against_measurements": {"summary": "Against measurements on deposited films, at their measured densities, this method's mean error, and its root-mean-square error in a change, were: Young's modulus 15% high and 31% (9 cases, and 4 with no value); index 31% high and 76% (10 cases, and 7 with no value); dielectric constant κ 4% low and 23% (13 cases, and 1 with no value). Over amorphous materials of all sorts, they were 1% high and 2% for 50 bond lengths, and 1% high and 13% for 53 coordination numbers. The index did no better than predicting no change. No formation energy or thermal conductivity was compared.", "properties": {"Young's modulus": {"bar": "missed, with an error in a change of 31%, against a bar of 22% and 143% for predicting no change", "least_change_taken_as_resolved": "37%"}, "dielectric constant κ": {"bar": "missed, with an error in a change of 23%, against a bar of 15% and 40% for predicting no change", "least_change_taken_as_resolved": "27%"}, "mean bond length": {"bar": "missed, with an error in a change of 2.7% among films, against a bar of 2% and 22% for predicting no change", "least_change_taken_as_resolved": "4%"}, "mean coordination number": {"bar": "missed, with an error in a change of 13% (15% among films), against a bar of 10% and 69% for predicting no change", "least_change_taken_as_resolved": "17%"}}, "failed": {"refractive index": "an error in a change of 76%, against a bar of 3.5% and 18% for predicting no change"}}, "doubts": ["Its gap in r²SCAN is under 0.25 eV on the spectrum's finer mesh, and defect levels often inflate such a cell's ε∞, which here is 10.3."], "atoms_in_the_cell": {"B": 49, "H": 51, "Si": 37}, "density_g_per_cm3": 2.069, "youngs_modulus_gpa": 93.777, "mean_coordination": 5.186, "mean_bond_length_angstrom": 1.961, "formation_energy_ev_per_atom": 0.147, "pressure_gpa": 7.392, "static_dielectric_constant": 12.568, "refractive_index": 3.127, "bulk_modulus_gpa": 82.742, "shear_modulus_gpa": 35.763, "electronic_dielectric_constant": 10.259, "hse06_gap_between_levels_at_gamma_ev": 0.769, "failures": [], "structure_from_the_learned_potential": {"cubic_cell_side_angstrom": 10.915, "positions_angstrom": {"B": [[3.458, 10.196, 0.88], [2.438, 10.201, 9.099], [10.482, 8.572, 2.489], [10.239, 8.082, 4.098], [7.404, 4.916, 5.759], [10.373, 1.86, 2.252], [1.296, 5.304, 1.471], [10.743, 1.608, 3.907], [5.446, 8.387, 10.646], [1.453, 2.282, 4.095], [4.666, 0.171, 10.709], [1.448, 4.144, 4.187], [2.615, 8.592, 0.461], [8.514, 7.54, 8.676], [9.965, 9.723, 3.751], [10.51, 4.977, 2.134], [0.644, 2.441, 1.097], [3.046, 0.337, 10.302], [7.758, 3.17, 5.723], [0.959, 5.442, 3.133], [8.534, 10.694, 3.726], [6.801, 2.183, 6.839], [9.979, 0.332, 4.715], [9.786, 3.097, 3.331], [2.084, 8.592, 9.726], [1.924, 10.028, 10.717], [6.162, 5.402, 6.995], [0.303, 4.147, 0.735], [10.599, 4.657, 3.918], [0.078, 3.164, 4.607], [2.346, 4.494, 2.614], [4.226, 8.491, 0.915], [5.646, 9.939, 9.974], [6.687, 3.889, 4.542], [8.141, 9.061, 8.26], [5.295, 9.812, 0.727], [4.967, 8.7, 9.035], [1.93, 3.723, 1.114], [2.241, 2.705, 2.559], [5.118, 2.391, 6.409], [3.756, 7.834, 10.116], [5.724, 5.084, 5.284], [3.355, 8.877, 8.617], [1.034, 1.403, 2.665], [10.066, 3.353, 1.59], [4.229, 10.466, 9.007], [10.819, 7.855, 6.932], [6.349, 2.31, 5.184], [5.017, 3.442, 4.98]], "H": [[7.284, 1.146, 7.144], [5.643, 8.152, 8.237], [4.524, 0.183, 8.047], [8.63, 9.129, 5.576], [8.485, 6.657, 7.864], [9.851, 7.294, 6.525], [8.666, 0.602, 4.75], [1.444, 0.321, 2.454], [1.623, 6.24, 0.839], [10.735, 9.888, 2.661], [2.228, 4.438, 5.03], [4.018, 5.282, 0.331], [4.797, 10.034, 3.246], [3.41, 4.96, 2.838], [2.677, 1.46, 10.314], [2.699, 3.569, 0.234], [3.168, 10.674, 1.922], [4.17, 2.122, 8.926], [0.676, 8.392, 1.999], [7.378, 8.158, 4.125], [5.145, 1.219, 0.021], [1.959, 7.959, 1.186], [5.393, 6.053, 4.687], [8.805, 2.694, 5.521], [10.603, 2.974, 5.757], [0.84, 10.424, 0.224], [3.092, 1.954, 2.091], [9.032, 3.365, 0.964], [4.981, 8.943, 6.3], [8.2, 5.752, 5.499], [4.297, 1.543, 6.497], [6.498, 1.354, 4.502], [6.637, 10.321, 6.124], [6.715, 7.92, 6.05], [6.209, 6.569, 7.189], [2.122, 1.829, 4.979], [1.156, 7.912, 9.466], [9.884, 5.32, 4.582], [5.071, 10.898, 5.32], [9.867, 0.939, 1.564], [4.456, 2.897, 0.401], [7.472, 6.041, 3.1], [6.067, 10.085, 1.59], [6.973, 4.018, 3.402], [0.733, 1.759, 0.136], [1.706, 10.739, 8.264], [6.348, 7.631, 10.754], [9.446, 7.307, 4.501], [8.635, 3.144, 3.524], [9.629, 5.745, 1.948], [7.496, 10.216, 4.045]], "Si": [[7.451, 9.129, 6.452], [10.653, 5.065, 10.024], [5.713, 4.888, 8.951], [5.35, 5.386, 1.377], [3.258, 7.775, 4.137], [5.486, 2.667, 8.5], [8.909, 8.043, 1.355], [8.598, 10.11, 0.469], [1.762, 5.148, 8.939], [7.431, 2.713, 0.7], [7.654, 3.99, 7.573], [9.616, 1.59, 8.715], [7.426, 10.376, 9.459], [3.168, 6.372, 5.946], [0.215, 9.289, 5.472], [8.985, 6.657, 10.407], [1.683, 0.926, 6.959], [3.764, 5.88, 9.79], [7.408, 1.743, 9.52], [4.854, 7.405, 2.432], [3.626, 8.523, 6.674], [7.173, 7.474, 2.844], [4.272, 4.358, 6.66], [1.182, 6.394, 7.002], [10.104, 9.263, 8.057], [0.477, 4.229, 6.628], [7.191, 5.113, 10.822], [10.299, 0.411, 6.793], [10.334, 10.577, 9.959], [2.256, 3.19, 7.633], [4.18, 0.092, 4.159], [8.317, 0.851, 2.032], [2.42, 10.096, 5.421], [4.216, 2.358, 3.451], [5.337, 3.079, 1.577], [9.842, 3.838, 8.281], [1.077, 7.332, 3.669]]}}, "structure_relaxed_by_dft": {"cubic_cell_side_angstrom": 10.915, "positions_angstrom": {"B": [[3.453, 10.19, 0.85], [2.36, 10.123, 9.072], [10.529, 8.653, 2.414], [10.137, 8.078, 3.945], [7.426, 5.013, 5.7], [10.371, 1.903, 2.301], [1.357, 5.381, 1.464], [10.76, 1.576, 3.977], [5.445, 8.369, 10.662], [1.442, 2.243, 4.157], [4.62, 0.143, 10.655], [1.515, 4.057, 4.067], [2.615, 8.568, 0.481], [8.439, 7.451, 8.692], [9.954, 9.757, 3.789], [10.64, 5.213, 2.082], [0.688, 2.515, 1.209], [3.028, 0.301, 10.244], [7.801, 3.266, 5.705], [1.014, 5.512, 3.151], [8.514, 10.731, 3.763], [6.897, 2.25, 6.821], [9.97, 0.308, 4.78], [9.748, 2.946, 3.479], [2.03, 8.556, 9.738], [1.888, 9.986, 10.688], [6.103, 5.482, 6.896], [0.286, 4.21, 0.794], [10.528, 4.577, 3.724], [0.094, 3.173, 4.622], [2.38, 4.585, 2.598], [4.204, 8.464, 0.931], [5.637, 9.881, 9.973], [6.744, 3.957, 4.496], [8.111, 8.977, 8.246], [5.288, 9.793, 0.698], [4.922, 8.653, 9.032], [1.932, 3.781, 1.115], [2.119, 2.827, 2.616], [5.191, 2.407, 6.406], [3.729, 7.799, 10.139], [5.723, 5.117, 5.211], [3.33, 8.796, 8.576], [1.036, 1.416, 2.697], [10.05, 3.577, 1.881], [4.192, 10.401, 8.965], [10.837, 7.93, 6.921], [6.414, 2.361, 5.172], [5.077, 3.455, 4.942]], "H": [[7.413, 1.218, 7.104], [5.629, 8.102, 8.254], [4.492, 0.108, 7.993], [8.606, 9.094, 5.517], [8.448, 6.58, 7.854], [9.851, 7.365, 6.513], [8.644, 0.65, 4.764], [1.485, 0.372, 2.382], [1.717, 6.287, 0.8], [10.746, 9.989, 2.757], [2.236, 4.353, 4.972], [4.066, 5.2, 0.321], [4.646, 9.842, 3.261], [3.486, 4.899, 2.879], [2.637, 1.425, 10.228], [2.679, 3.56, 0.225], [3.18, 10.7, 1.882], [4.179, 2.144, 8.864], [0.638, 8.616, 1.788], [7.357, 8.102, 4.16], [5.143, 1.184, 10.84], [1.957, 7.957, 1.224], [5.403, 6.067, 4.573], [8.883, 2.83, 5.628], [10.572, 3.14, 5.777], [0.816, 10.414, 0.232], [3.217, 2.266, 2.453], [8.958, 3.67, 1.394], [4.973, 8.834, 6.278], [8.189, 5.882, 5.434], [4.394, 1.521, 6.466], [6.529, 1.399, 4.459], [6.699, 10.354, 6.173], [6.647, 7.967, 5.984], [6.076, 6.648, 7.132], [2.247, 1.865, 4.948], [1.087, 7.876, 9.51], [9.808, 5.233, 4.405], [5.183, 10.783, 5.308], [9.882, 1.037, 1.542], [4.31, 2.786, 0.45], [7.533, 6.006, 3.03], [6.053, 10.079, 1.574], [7.03, 4.041, 3.344], [0.753, 1.827, 0.239], [1.486, 10.57, 8.311], [6.355, 7.606, 10.772], [9.429, 7.204, 4.308], [8.598, 2.917, 3.666], [9.777, 6.004, 1.923], [7.465, 10.231, 4.029]], "Si": [[7.464, 9.111, 6.43], [10.615, 5.085, 10.066], [5.719, 4.873, 8.887], [5.405, 5.332, 1.346], [3.289, 7.49, 4.115], [5.56, 2.618, 8.5], [8.891, 8.104, 1.361], [8.56, 10.17, 0.517], [1.738, 5.124, 8.965], [7.457, 2.673, 0.62], [7.631, 4.131, 7.532], [9.605, 1.6, 8.736], [7.411, 10.264, 9.465], [3.072, 6.227, 5.952], [0.291, 9.098, 5.368], [8.939, 6.681, 10.441], [1.61, 0.893, 7.125], [3.774, 5.852, 9.795], [7.388, 1.591, 9.505], [4.908, 7.358, 2.409], [3.591, 8.46, 6.598], [7.216, 7.45, 2.857], [4.296, 4.342, 6.644], [1.103, 6.408, 7.043], [10.056, 9.294, 8.069], [0.485, 4.211, 6.787], [7.235, 5.046, 10.784], [10.239, 0.395, 6.834], [10.27, 10.588, 9.992], [2.304, 3.141, 7.699], [4.201, 10.882, 4.213], [8.333, 0.911, 2.071], [2.38, 10.179, 5.516], [4.548, 2.199, 3.494], [5.354, 2.997, 1.476], [9.771, 3.839, 8.373], [1.042, 7.421, 3.645]]}}, "run_times": ["melt and quenches on learned NEPs in LAMMPS, and an anneal on PET-MAD-S 1.6, 6 runs (134 to 137 atoms): 7,861 to 13,500 s each on 4 vCPUs (AMD EPYC).", "r²SCAN+rVV10 relaxation in VASP, 6 runs (134 to 137 atoms): 554 to 1,018 s each on 16 vCPUs (AMD EPYC, Intel Xeon).", "r²SCAN response to a field in VASP, 4 runs (134 to 137 atoms): 583 to 1,069 s each on 16 vCPUs (AMD EPYC, Intel Xeon).", "r²SCAN+rVV10 force constants in VASP, 3 runs (134 to 137 atoms): 417 to 792 s each on 16 vCPUs (AMD EPYC, Intel Xeon).", "r²SCAN+rVV10 elastic constants in VASP, 5 runs (134 to 137 atoms): 686 to 1,205 s each on 16 vCPUs (AMD EPYC, Intel Xeon).", "HSE06 levels in VASP, 4 runs (134 to 137 atoms): 51 to 103 s each on 16 vCPUs (AMD EPYC, Intel Xeon).", "r²SCAN optical spectrum in VASP, 4 runs (134 to 137 atoms): 234 to 413 s each on 16 vCPUs (AMD EPYC, Intel Xeon).", "r²SCAN+rVV10 force constants in VASP, with no result: 781 s on 16 vCPUs (AMD EPYC).", "r²SCAN+rVV10 elastic constants in VASP, with no result: 372 s on 16 vCPUs (AMD EPYC)."]}